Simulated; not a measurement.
{"formula": "Cu2HfS3", "space_group": "C2/m", "property": "refractive index and optical absorption", "method": {"name": "r²SCAN by independent particles, moved to HSE06's gap, without excitons, local fields, phonons or spin–orbit coupling", "program": "dft", "known_error": "In our tests on 54 crystals with direct gaps over 1.2 eV, it missed the refractive index measured below the gap by 3% on average, while Abbe numbers were about a quarter too high, and absorption near the edge was often only half the measured."}, "notes": ["The onsets share the error of HSE06's gap. In our tests on nine compounds of Cu with an early transition metal, HSE06 was usually too wide, by 0.3 eV on average, and in two such oxides of Ag it was within 0.25.", "Coordinates of k are in the reciprocal axes of the conventional cell.", "The remaining notes are on the crystal's structure and ground state.", "r²SCAN puts Cu's and Ag's filled d levels too high, so such a compound's gap is typically 0.6 to 1.1 eV too narrow, and can close."], "caution": "Some of these results are doubtful; see the notes after them.", "structure": {"cell": {"a": 18.286, "b": 3.725, "c": 6.588, "beta": 95.79}, "sites": [["Cu", "4i", 0.0416, 0, 0.1735], ["Cu", "4i", 0.2973, 0, 0.5313], ["Hf", "4i", 0.3499, 0, 0.9549], ["S", "4i", 0.0866, 0, 0.8467], ["S", "4i", 0.2434, 0, 0.2142], ["S", "4i", 0.4165, 0, 0.6525]], "relaxed_in": "r²SCAN", "starting_structure": "a calculated one from the Alexandria database"}, "values": {"refractive_index_at_long_wavelengths": 2.84, "electronic_permittivity": 8.04, "refractive_index_at_589_nm": 3.31, "refractive_index_at_589_nm_by_polarisation": {"at 36° from a": 3.16, "along b": 3.3, "at 41° from c": 3.47}, "birefringence_at_long_wavelengths": 0.097, "birefringence_at_589_nm": 0.311, "abbe_number": null, "onset_of_direct_absorption_at_1_per_μm_eV": 2.01, "onset_above_band_gap_eV": 0.44, "onset_of_direct_absorption_at_10_per_μm_eV": 2.63, "direct_absorption_at_589_nm_per_μm": 2.7, "efficiency_of_an_ideal_solar_cell_0.5_μm_thick_by_direct_absorption_percent": 18.5}, "ground_state": {"method": "r²SCAN", "program": "dft", "energy_above_hull_meV_per_atom": 8, "magnetic_order": "none"}, "notes_on_the_results": {"notes": ["Every transition is moved up by 0.79 eV, which makes the least direct gap 1.61 eV, as in HSE06. The band gap in HSE06 is 1.57 eV, and without phonons nothing is absorbed between the two.", "The transition across r²SCAN's least direct gap, at the zone-boundary point k = (0, 0, 0.5), is weak: its Kane energy 2|p|²/m is 0.01 eV, as a mean over polarisations. The first transition at that point whose mean Kane energy is 1 eV or more lies 1.49 eV higher.", "Direct absorption that is under 1 per μm, but can still matter in a thick piece, begins at the least direct gap of 1.61 eV.", "Some polarisation reaches 1 per μm at 1.96 eV, and at 2.07 eV all of them do, a spread of 0.11 eV. The first polarisation lies along b and the last at 24° from c, 90° apart.", "Up to 9 eV, the mean ε₂, smoothed by 0.1 eV, has peaks of 9.2 at 3.9 eV and 7.6 at 6.8 eV.", "Light of 589 nm lies above the direct gap, so the index there is the real part of a complex one, which we haven't tested and which can change fast with the wavelength. The mean index rises by 0.2662 from 656 to 486 nm, for an Abbe number of 8.7, which doesn't count, since the crystal absorbs at or near those wavelengths.", "Sunlight (AM1.5G) offers 26.6 mA/cm² above the band gap of 1.57 eV, of which a film 500 nm thick on a mirror, with no reflection at its front, absorbs 15.9. With only the radiative loss of a perfect absorber with that gap, a film's efficiency would be 18.5%.", "The remaining notes are on the crystal's structure and ground state.", "The crystal lies 8 meV per atom above another structure of this formula, one built by analogy with a form of Tl₂ZrS₃, in space group P2_1/m."]}, "run_times": {"this_property": ["HSE06 single point with band energies (12 atoms, 80 k-points, bands at 5 k-points): 40 s on 16 vCPUs (AMD EPYC).", "r²SCAN single point with independent-particle optics (12 atoms, 160 k-points, 80-point k-mesh for the optics, 137 bands, k·p interpolation between the k-points): 92 s on 4 vCPUs (AMD EPYC).", "r²SCAN single point with independent-particle optics (12 atoms, 160 k-points, 1 k-point for the optics, 27 empty bands): 43 s on 4 vCPUs (AMD EPYC).", "Together these used 20 vCPU-minutes."]}}